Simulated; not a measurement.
{"formula": "Sm(HCO2)3", "space_group": "R3m", "property": "Bader charges", "method": {"name": "r²SCAN, with Bader's analysis of the density", "program": "our DFT code", "known_error": "In our tests on ten compounds of lanthanides with 4f in the core, our DFT code's charge on the lanthanide was 0.03 to 0.08 e higher than VASP's, and no other element's differed by more."}, "notes": ["A Bader charge is not an oxidation state: in a salt it's usually smaller, and in an alloy it also counts how the atoms share the space.", "Our own script averages the atoms' charges, and gives any maximum of the density on a bond between two like atoms of a non-metal or metalloid to those atoms.", "The remaining notes are on the crystal's structure and ground state.", "Sm is calculated as trivalent, with its 4f electrons held in the core, so their moment and levels are left out. Its PAW file is pslibrary's, regenerated with an added f projector that was set by agreement with VASP.", "Sm's empty 4f level may really lie below the conduction band, and narrow the gap.", "The gap in r²SCAN is usually too narrow, unless a real 4f level lies inside it."], "structure": {"cell": {"a": 10.493, "c": 4.029}, "sites": [["Sm", "3a", 0, 0, 0], ["H", "9b", 0.1614, 0.8386, 0.469], ["C", "9b", 0.18, 0.82, 0.2101], ["O", "9b", 0.1329, 0.8671, 0.9834], ["O", "9b", 0.2489, 0.7511, 0.162]], "relaxed_in": "r²SCAN", "starting_structure": "a measured one from the Crystallography Open Database"}, "values": {"mean_charges_e": {"Sm": 2.35, "H": 0.13, "C": 1.68, "O": -1.29}, "mean_basin_volumes_Å3": {"Sm": 15.1, "H": 4.5, "C": 5.8, "O": 13.7}}, "ground_state": {"method": "r²SCAN", "program": "our DFT code", "energy_above_hull_meV_per_atom": 125, "magnetic_order_without_4f_moments": "none"}, "run_times": {"this_property": ["Our DFT code, r²SCAN single point with Bader charges (13 atoms, 320 k-points): 16 s on 4 vCPUs (AMD EPYC)."]}}